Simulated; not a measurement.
{"formula": "AgMg2AlTe4", "space_group": "I-42m", "property": "point defect", "of": {"defect": "Te vacancy"}, "method": {"name": "DD-RSH-CAM supercell at one k-point, with the atoms held where r²SCAN+rVV10 left them after a search in PBEsol, and corrected for its size", "program": "VASP 6.6.1, with our DFT code for the band gap and the permittivities, and pydefect 0.10.1 for the correction", "known_error": "Seven anion vacancies' levels were 0.2 eV from measured ones on average."}, "notes": ["Charges from +2 to −4 were calculated, in a supercell of 48 atoms whose images lie 11.9 Å apart. There, at one mean-value k-point, away from Γ, VASP relaxed 23 defect structures with PBEsol, and then, with r²SCAN+rVV10, the best at each charge that the defect held. A relaxation stops, often at its first step in the second functional, once it is predicted to gain under 4 meV more in the first or 8 meV in the second, and that gain is counted. One that runs out of steps may have up to 50 meV left. The size correction (after Kumagai and Oba) uses a static permittivity of 8.0 to 8.1 by axis.", "Only the nearest neighbours are listed, so longer bonds may be left out.", "The remaining notes are on the crystal's structure and ground state.", "r²SCAN+rVV10 puts Cu's and Ag's filled d levels too high, so such a compound's gap is typically 0.6 to 1.1 eV too narrow, and can close.", "With spin–orbit coupling a gap in r²SCAN+rVV10 is usually too narrow, so it needn't be nearer the real one than the gap without."], "structure": {"cell": {"a": 6.402, "c": 12.414}, "sites": [["Ag", "2a", 0, 0, 0], ["Mg", "4d", 0, 0.5, 0.25], ["Al", "2b", 0, 0, 0.5], ["Te", "8i", 0.2378, 0.2378, 0.3794]], "relaxed_in": "r²SCAN+rVV10", "starting_structure": "a calculated one from the Alexandria database"}, "values": {"host_band_gap_eV": 3.21, "stable_charges": [2, 0, -1, -2], "transition_levels": [{"charges": "+2/0", "above_valence_band_eV": 1.29, "below_conduction_band_eV": 1.92}, {"charges": "0/-1", "above_valence_band_eV": 2.24, "below_conduction_band_eV": 0.97}, {"charges": "-1/-2", "above_valence_band_eV": 2.75, "below_conduction_band_eV": 0.46}]}, "ground_state": {"method": "r²SCAN+rVV10", "program": "our DFT code", "energy_above_hull_meV_per_atom": 6, "magnetic_order": "none"}, "notes_on_the_results": {"notes": ["VASP then ran DD-RSH-CAM on five of the defect's structures and on the perfect cell, with the atoms held. Those are the states that were stable in r²SCAN or might become so, and the hybrid hasn't tested any other charge. The valence-band top is the perfect cell's highest level, moved by r²SCAN's step from its k-point to the true top, and the gap of 3.2 eV is DD-RSH-CAM's by our DFT code. These values leave out spin–orbit coupling, which narrows the ground state's gap by 0.19 eV. DD-RSH-CAM's share of exact exchange falls from 100% at short range to 16% at long range, which is the inverse of the crystal's electronic permittivity, and is half way between at 0.4 Å.", "As the Fermi level rises through the gap, the defect's charge goes from +2 to 0, then −1, then −2. (+2/0) lies 1.29 eV above the valence-band top and 1.92 eV below the conduction-band bottom. It takes more than one electron at once (negative U), and there the charge +1 lies 0.43 eV higher. (0/−1) lies 2.24 eV above the valence-band top and 0.97 eV below the conduction-band bottom. (−1/−2) lies 2.75 eV above the valence-band top and 0.46 eV below the conduction-band bottom.", "Counting from the valence-band top, the study from r²SCAN+rVV10's energies, in HSE06's gap of 2.7 eV, has (+2/0) at 0.75 eV; (0/−1) at 1.90 eV; (−1/−2) at 2.50 eV. That puts (+2/0) 1.93 eV, (0/−1) 0.78 eV and (−1/−2) 0.18 eV below HSE06's conduction-band bottom.", "At a charge of +2, its nearest Al (at first 2.62 Å away) moves about 0.7 Å outwards, its 2 nearest Mg (at first 2.78 Å away) move about 0.75 Å outwards, and its nearest Ag (at first 2.81 Å away) moves about 0.7 Å outwards. At a charge of 0, one Ag atom nearby moves 1.8 Å towards the site, and then has 1 Al at 2.62 Å and 2 Mg at 3.03 to 3.09 Å. At a charge of −1, with one unpaired electron and 62% of the atoms' spin on one Al, one Ag and two Te, one Ag atom nearby moves 2.0 Å towards the site, and then has 1 Al at 2.58 Å and 2 Mg at 2.83 Å. At a charge of −2, one Ag atom nearby moves 2.0 Å towards the site, and then has 1 Al at 2.50 Å and 2 Mg at 2.76 Å."]}, "run_times": {"this_property": ["Our DFT code, r²SCAN DFPT permittivity and Born charges with their ground state (8 atoms, 75 k-points, 7×7×7 k-mesh for the density and further k-points of its own for the field's response): 48 s on 16 vCPUs (AMD EPYC).", "Our DFT code, RPA@r²SCAN dielectric matrix at one q-point with its ground state (8 atoms, 4 k-points, 1,061 empty bands, 150 eV screening cutoff): 29 s on 16 vCPUs (Intel Xeon).", "Our DFT code, DD-RSH-CAM single point (8 atoms, 75 k-points): 40 s on 16 vCPUs (AMD EPYC).", "Our DFT code, DD-RSH-CAM's screened stand-in single point with band energies (8 atoms, 75 k-points, bands at 3 k-points): 88 s on 16 vCPUs (AMD EPYC).", "Our DFT code, r²SCAN single point, 2 runs (8 atoms): 10 s (36 k-points) and 26 s (147 k-points) on 4 vCPUs.", "Our DFT code, r²SCAN single point with band energies, 3 runs (8 atoms): from 5 s (75 k-points, bands at 4 k-points) to 17 s (36 k-points, bands at 39 k-points) on 4 vCPUs (Intel Xeon 6975P-C), summing to 30 s.", "Our DFT code, HSE06 single point with band energies (8 atoms, 75 k-points, bands at 3 k-points): 78 s on 16 vCPUs (AMD EPYC).", "Our DFT code, r²SCAN DFPT Γ-point phonons, permittivity and Born charges with their ground state (8 atoms, 75 k-points, 7×7×7 k-mesh for the density and further k-points of its own for the field's response): 43 s on 16 vCPUs (AMD EPYC).", "pydefect, finite-size charge corrections, 30 runs: 2 to 4 s each on 4 vCPUs (AMD EPYC), summing to 77 s.", "Its runs, timed or not, include those on the perfect crystal, and the semilocal search for the defect's structures."]}}